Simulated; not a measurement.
{"formula": "CaGe2VO7", "space_group": "C2", "property": "surface energy and band edges", "of": {"face": "(1 3 0)", "terminations": ["half a plane of O, with O at 0.57 Å and O at 0.76 Å beneath it as cut", "half a plane of O, with 2 O at 0.19 Å beneath it as cut"]}, "method": {"name": "r²SCAN+U (U = 1 eV on V) on a slab", "program": "dft"}, "notes": ["The cut leaves half of one plane on each side, and a face that ends in a whole plane can have very different values.", "The slab's two sides differ, so its energy and stress are their means, and any pair of numbers is in the order of the terminations.", "With a U, the d or f electrons at a face may have several states, and no other was sought.", "The slab is bare and stoichiometric. A learned potential (PET-OMat) chose its cut.", "The remaining notes are on the crystal's structure and ground state.", "r²SCAN+U can choose the wrong magnetic order, or give one to a crystal that really has none.", "A U can give moments to a compound with one d electron that really has none, as it does the metal SrVO₃, and VO₂, whose ions really pair."], "caution": "Some of these results are doubtful; see the notes after them.", "structure": {"cell": {"a": 6.785, "b": 8.43, "c": 4.732, "beta": 99.27}, "sites": [["Ca", "2a", 0, 0, 0], ["Ge", "4c", 0.2238, 0.274, 0.4265], ["V", "2a", 0, 0.5997, 0], ["O", "2b", 0, 0.1833, 0.5], ["O", "4c", 0.1105, 0.7839, 0.257], ["O", "4c", 0.177, 0.4488, 0.2334], ["O", "4c", 0.2104, 0.6221, 0.7995]], "relaxed_in": "r²SCAN+U (U = 1 eV on V)", "starting_structure": "a calculated one from the Alexandria database", "slab": {"atoms": 132, "thickness_A": 15.5, "surface_cell": {"a": 9.46, "b": 11.02, "gamma": 81.4}}}, "values": {"mean_surface_energy_J_per_m2": null, "ionisation_energy_eV": null, "electron_affinity_eV": null}, "ground_state": {"method": "r²SCAN+U", "program": "dft", "energy_above_hull_meV_per_atom": 63, "magnetic_order": "ferromagnetic"}, "notes_on_the_results": {"notes": ["As cut, the slab has an electric field inside, from a polar cut or from charge that passes between its sides, and it wasn't relaxed. Another termination of this face needn't have one. Such a field tilts a slab's levels, and makes its energy depend on its thickness. So its figures are unreliable, and none is given as a value.", "The cut breaks 8.7 Ca–O (2.25 to 2.83 Å), 4.9 Ge–O (1.72 to 1.77 Å) and 2.9 V–O (1.96 to 2.04 Å) bonds per nm², for the two new faces together."], "on_the_method": {"known_error": "None applies, since it gives no value."}}, "run_times": {"this_property": ["The learned potential PET-OMat, first guess at the structure, which DFT may not use (11 atoms): 10 s on 4 vCPUs (AMD EPYC).", "The learned potential PET-OMat, screening and relaxations of candidate slabs, 5 runs (at most 96 atoms): from 1.8 min (1 face) to 12 min (13 faces) on 16 vCPUs, summing to 21 min.", "r²SCAN+U single point, 29 runs (spin-polarised): from 16 s (22 atoms, 45 k-points) to 35 min (110 atoms, 50 k-points, cell with vacuum) on 16 vCPUs, summing to 2.5 h.", "r²SCAN+U single point, 4 runs (11 atoms, spin-polarised): from 21 s (90 k-points) to 41 s (96 k-points) on 4 vCPUs, summing to 1.9 min.", "r²SCAN+U single point (55 atoms, 80 k-points, spin-polarised, cell with vacuum): 25 min on 32 vCPUs (Intel Xeon).", "r²SCAN+U relaxation in a fixed cell, 7 runs (spin-polarised): from 21 s (22 atoms, 45 k-points, 6 steps) to 6.0 min (44 atoms, 30 k-points, cell with vacuum, 6 steps) on 16 vCPUs, summing to 14 min.", "r²SCAN+U single point with band energies (55 atoms, 16 k-points, bands at 38 k-points, spin-polarised, cell with vacuum): 2.3 min on 16 vCPUs (AMD EPYC).", "r²SCAN+U single point with band energies (11 atoms, 54 k-points, bands at 1 k-point, spin-polarised): 15 s on 4 vCPUs (AMD EPYC).", "HSE06 single point with band energies (11 atoms, 54 k-points, bands at 6 k-points, spin-polarised): 32 s on 16 vCPUs (AMD EPYC).", "HSE06 single point (33 atoms, 9 k-points, spin-polarised, cell with vacuum): 9.7 min on 16 vCPUs (AMD EPYC).", "Together these used 67 vCPU-hours.", "These runs were for 8 cuts of its faces together."]}}